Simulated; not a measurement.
{"formula": "NiNb2O6", "space_group": "P1", "property": "orbital make-up of the electronic states", "method": {"name": "r²SCAN+U (U = 2.4 eV on Ni), with Löwdin's projections of the states", "program": "our DFT code", "known_error": "In our tests on eleven compounds of Cr to Ni, VASP's U, which acts on other orbitals than our DFT code's, gave the d states 1 to 9 points more of the valence edge, in one made the lowest empty state another band's, and moved the d states' centre up by up to 0.4 eV and the anion's p down by up to 0.6 in the five where those were compared, while another choice of orbitals often changes a share by 10 to 60% of itself."}, "notes": ["Our DFT code projects the states on free atoms' orbitals, made orthogonal by Löwdin's method, and our own script averages over energy, so counts and shares are approximate.", "A shell's centre is the mean energy of the middle 80% of its filled states, over all its element's atoms, and its marks are the means around their 10% and 90% points. Its count includes its share of the bonds, so a formally empty shell has one too.", "What a shell has below the lowest energy that is counted, as in the 2s bands of N, O and F, is left out, so its count can be short.", "Energies are from the valence-band top, and states are counted down to −12 eV. A shell may have gaps between its marks, so its centre is a mean and needn't be a level. Weight in a distant band can pull a mark far out, and the centre too.", "The U lowers the filled states of the shell that it acts on and raises the empty ones, so these figures depend on its size.", "The shares of the highest filled and the lowest empty state are means over any states that are degenerate with them. Those within 0.3 eV can differ, since a flatter band nearby can outweigh that state.", "The rest of the states lies in shells that aren't named, such as most elements' outer s, or in no orbital, as between the atoms. Most metals' empty p shells aren't projected on, so their neighbours' counts and shares take in part of that weight.", "The remaining notes are on the crystal's structure and ground state.", "In our tests on oxides of divalent Mn or Ni, the gap in r²SCAN with a U was mostly too narrow, by up to 1.8 eV.", "r²SCAN+U can choose the wrong magnetic order, or give one to a crystal that really has none."], "structure": {"cell": {"a": 5.612, "b": 5.613, "c": 7.392, "alpha": 71.95, "beta": 72, "gamma": 71.85}, "sites": [["Ni", "1a", 0, 0, 0], ["Ni", "1a", 0.3181, 0.3188, 0.676], ["Nb", "1a", 0.0201, 0.9939, 0.5262], ["Nb", "1a", 0.3257, 0.3003, 0.1546], ["Nb", "1a", 0.6588, 0.66, 0.8121], ["Nb", "1a", 0.674, 0.636, 0.3203], ["O", "1a", 0.0222, 0.6189, 0.1776], ["O", "1a", 0.0942, 0.093, 0.2145], ["O", "1a", 0.2306, 0.2302, 0.4594], ["O", "1a", 0.3103, 0.7051, 0.5], ["O", "1a", 0.3651, 0.9463, 0.8361], ["O", "1a", 0.423, 0.4236, 0.8777], ["O", "1a", 0.558, 0.5536, 0.1354], ["O", "1a", 0.6204, 0.0175, 0.1785], ["O", "1a", 0.7058, 0.307, 0.5003], ["O", "1a", 0.7749, 0.7731, 0.5305], ["O", "1a", 0.8895, 0.8877, 0.7988], ["O", "1a", 0.9451, 0.3656, 0.836]], "relaxed_in": "r²SCAN+U (U = 2.4 eV on Ni)", "starting_structure": "a calculated one from the Alexandria database"}, "values": {"filled_shells": {"Ni 3d": {"electrons_per_atom": 8.2, "centre_eV": -2.61, "lower_mark_eV": -5.2, "upper_mark_eV": -0.8}, "Nb 4d": {"electrons_per_atom": 2.5, "centre_eV": -4.48, "lower_mark_eV": -6.0, "upper_mark_eV": -2.0}, "O 2p": {"electrons_per_atom": 4.9, "centre_eV": -3.19, "lower_mark_eV": -5.6, "upper_mark_eV": -1.0}}, "shares_within_0.3_eV_of_the_valence_band_top_percent": {"O 2p": 72, "Ni 3d": 21, "Nb 4d": 4, "the rest": 3}, "shares_within_0.3_eV_of_the_conduction_band_bottom_percent": {"Nb 4d": 79, "O 2p": 14, "Ni 3d": 3, "the rest": 5}, "shares_of_the_highest_filled_state_percent": {"O 2p": 76, "Ni 3d": 19, "Nb 4d": 3, "the rest": 3}, "shares_of_the_lowest_empty_state_percent": {"Nb 4d": 80, "O 2p": 12, "Ni 3d": 3, "the rest": 5}}, "ground_state": {"method": "r²SCAN+U", "program": "our DFT code", "energy_above_hull_meV_per_atom": 62, "magnetic_order": "ferrimagnetic"}, "notes_on_the_results": {"notes": ["The remaining notes are on the crystal's structure and ground state.", "The crystal lies 62 meV per atom above another structure of this formula, a measured one (COD 2002316) in space group Pbcn.", "Its opposed Ni moments are equal, as in an antiferromagnet, and it counts as ferrimagnetic only because no symmetry relates their sites."]}, "run_times": {"this_property": ["Our DFT code, r²SCAN+U single point with density of states (18 atoms, 100 k-points, 968-point k-mesh for the density of states, spin-polarised): 2.5 min on 16 vCPUs (AMD EPYC)."]}}